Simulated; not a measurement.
{"material": "amorphous SiO₂/largely crystalline HfO₂ with an oxide layer of 75% Mo and 25% Pa", "family": "dipole layers between amorphous silica and largely crystalline hafnia", "design": {"dopant": "Pa", "codopant": "Mo", "share": 75}, "added_cations_1e14_per_cm2": {"Mo": 5.44, "Pa": 1.81}, "method": "Learned potentials made this structure. NEP89 quenched the two films, and PET-MAD relaxed them, and then, with every mass set to 25 u, melted the middle of the stack at 5000 K, held it at 3200 K for 4.5 ps, cooled it to 1400 K in 9 ps and then to 100 K, and relaxed it. r²SCAN at 500 eV (PAW, Γ point, dipole correction) then relaxed it for up to 12 steps, towards 0.12 eV/Å. Atoms tagged 0 stayed where the potentials put them, and those tagged 2 moved as one body. The undoped stacks' and crystalline oxides' values were calculated beforehand in the DFT code, with the same PAW files. A threshold shift is the vacuum step of a blank, which is the same stack with a layer of HfO₂, less this stack's.", "check_against_measurements": "This method missed its check: for six elements, differences between mean shifts were 0.32 V off, where 0.25 was allowed and predicting no change gives 0.44. That supports a large change's direction, and not its size. The other quantities are unchecked. No measured shift was compared for Mo. No measured shift was compared for Pa.", "limits": "There is no silicon channel, gate metal or fixed charge, and the layer was put at the interface by hand. The potentials have no explicit long-range electrostatics. PET-MAD's energies favour large dipoles more than r²SCAN's do, so it probably exaggerates differences between layers. The slab's free faces can set its gap. The melt's height is fixed by an assumed volume for each oxide, which the added thickness mostly repeats.", "note": "This is one small glass. Its step scatters from glass to glass by 0.6 to 1.2 V, depending on the layer, so only the mean of many is a prediction. A state's shares are as the DFT code divides it among the atoms, and another division would give other shares.", "zero_of_the_shifts": "The blank only adds HfO₂ to HfO₂, which should shift nothing, yet its vacuum step lies 0.26 ± 0.05 V from that of the stack with no layer, for an unknown cause. So the zero of these shifts is unsure by about that much, and those from the blank were mostly more negative than the measured ones. This layer's mean shift is negative from the blank and positive from the stack with no layer, so the calculation doesn't show which way it moves a threshold.", "threshold_shift_of_all_cells_V": {"mean": -0.238, "standard_error": 0.08, "cells": 124, "mean_from_the_stack_with_no_layer": 0.026}, "r2SCAN": {"vacuum_step_hafnia_less_silica_eV": -0.83, "slab_gap_eV": 1.79, "highest_filled_state_shares": {"O": 0.96, "Si": 0.0, "Hf": 0.04, "Pa": 0.0, "Mo": 0.0}, "lowest_empty_state_shares": {"O": 0.38, "Si": 0.0, "Hf": 0.04, "Pa": 0.0, "Mo": 0.57}, "threshold_shift_V": -0.598, "largest_force_left_eV_per_angstrom": 0.119, "dopants": {"Mo": {"effective_coordination_number": 4.12, "oxygen_bond_angstrom": 1.798, "share_of_its_oxygens_on_Si": 0.15, "share_of_its_oxygens_on_Hf": 0.48}, "Pa": {"effective_coordination_number": 6.1, "oxygen_bond_angstrom": 2.214, "share_of_its_oxygens_on_Si": 0.27, "share_of_its_oxygens_on_Hf": 0.33}}, "Si_O_Si_bridges": 43, "oxygens_on_one_Si": 10, "O_O_bonds": 0}, "structure_from_the_learned_potentials": {"cell_angstrom": [10.5, 10.5, 31.0], "elements": "O Si Si Si O O O Si O O O Si Si O Si O Si Si Si O Si O O Si O O O Si Si O O O O O Si O O Si O O Si O O O O Si O O Si O O O O Si O Si O O O Si Si O O Si O O O O O O O O O O O O O O O Hf O O O Hf O O O Hf O O Hf O Hf O O O O Hf O O O Hf O O Hf O O Hf Hf Hf O O O Hf O Hf O O O O O Hf Hf Hf Hf O O O Hf Hf O O Hf O O O Hf Hf Hf O Hf O O O O Pa O O O Mo O O O O O O O Mo Mo O Mo O Pa O O O O O O O O Mo O Mo O", "tags": "0011110000011011100100011010011000111010011111001101010011111000110111101221211111121212122121112112222112212112212122121212211112221222112122211111111111111111111111111111111", "positions_angstrom": [[3.377, 3.662, 6.115], [4.443, 4.417, 7.099], [7.194, 6.576, 9.281], [0.573, 5.976, 17.968], [7.762, 6.963, 12.483], [1.198, 6.498, 12.584], [4.053, 10.207, 8.564], [3.452, 9.07, 7.561], [10.32, 10.194, 5.928], [0.429, 7.787, 7.212], [9.6, 4.135, 7.426], [3.707, 8.59, 12.133], [4.93, 10.009, 9.886], [0.727, 4.237, 5.471], [5.62, 1.835, 11.518], [4.192, 9.77, 13.15], [0.896, 7.786, 11.654], [1.226, 7.245, 8.56], [0.24, 4.218, 8.545], [3.255, 4.747, 13.3], [5.361, 7.169, 7.043], [0.87, 9.965, 8.383], [9.397, 2.346, 5.438], [8.428, 8.109, 11.56], [0.796, 1.293, 10.209], [4.699, 8.564, 6.657], [5.053, 3.223, 10.977], [9.644, 3.925, 5.84], [10.428, 0.563, 9.058], [2.136, 8.811, 11.901], [9.061, 0.064, 9.743], [4.219, 6.012, 6.976], [7.773, 5.666, 8.071], [6.551, 6.678, 6.051], [0.871, 2.78, 10.834], [5.582, 1.67, 13.138], [10.321, 3.702, 9.984], [0.819, 9.331, 6.883], [4.618, 0.744, 10.872], [2.749, 7.837, 8.398], [1.814, 3.294, 6.318], [8.234, 7.623, 9.985], [10.158, 9.552, 16.833], [2.208, 3.153, 15.439], [8.388, 4.396, 12.378], [4.301, 5.62, 12.434], [6.019, 4.172, 6.706], [0.948, 5.666, 8.656], [7.636, 0.086, 10.467], [6.486, 10.072, 9.445], [9.992, 1.498, 7.805], [9.939, 8.38, 12.04], [1.41, 1.772, 5.907], [3.821, 3.966, 10.215], [2.364, 9.515, 6.432], [7.235, 5.285, 6.561], [4.085, 7.184, 12.832], [2.394, 3.309, 10.666], [0.758, 7.665, 10.045], [9.595, 3.656, 13.182], [7.226, 5.489, 12.061], [4.112, 3.984, 8.624], [5.928, 7.349, 8.571], [10.37, 1.303, 6.224], [6.846, 5.533, 10.476], [0.209, 2.859, 12.304], [1.483, 3.366, 7.916], [7.665, 9.537, 11.707], [4.541, 8.693, 10.746], [10.38, 4.579, 14.228], [3.909, 5.459, 10.858], [8.346, 4.826, 5.445], [8.372, 0.225, 19.205], [3.324, 5.312, 23.745], [10.322, 0.06, 23.742], [9.033, 3.746, 21.525], [6.822, 7.839, 23.554], [4.705, 4.068, 21.112], [1.254, 7.468, 18.075], [1.653, 7.822, 20.174], [6.069, 6.412, 20.96], [1.742, 9.06, 21.802], [7.046, 7.339, 18.704], [10.323, 3.838, 25.13], [8.423, 6.226, 22.042], [8.572, 2.544, 25.502], [10.335, 2.134, 19.688], [1.573, 1.174, 24.024], [3.454, 9.147, 19.88], [5.072, 7.796, 25.51], [3.324, 3.836, 25.127], [8.305, 9.316, 21.592], [5.075, 1.173, 24.024], [4.106, 2.447, 17.413], [1.121, 3.815, 21.51], [9.021, 1.117, 21.82], [3.322, 2.585, 23.541], [4.936, 2.812, 19.428], [6.294, 6.463, 16.223], [1.577, 4.984, 25.561], [3.323, 0.058, 23.739], [8.573, 6.43, 24.042], [1.572, 2.544, 25.495], [0.827, 5.532, 19.539], [10.052, 0.444, 18.339], [8.573, 10.24, 25.558], [10.324, 5.314, 23.749], [7.77, 7.603, 20.633], [10.322, 9.093, 25.137], [7.608, 5.628, 17.866], [6.506, 9.581, 14.582], [5.073, 2.542, 25.496], [10.316, 2.589, 23.543], [5.007, 7.632, 19.524], [5.074, 4.983, 25.56], [10.17, 5.567, 21.254], [10.314, 7.84, 23.556], [8.57, 7.797, 25.516], [6.683, 2.467, 20.666], [6.822, 2.587, 23.542], [4.432, 6.109, 18.193], [8.572, 1.177, 24.027], [7.001, 0.395, 20.698], [5.075, 6.425, 24.038], [6.824, 3.836, 25.13], [8.792, 2.506, 14.072], [5.045, 0.582, 21.869], [4.843, 8.574, 17.653], [3.2, 0.088, 21.347], [3.323, 9.092, 25.134], [6.825, 5.312, 23.746], [1.574, 10.239, 25.555], [10.277, 9.653, 21.676], [5.072, 10.239, 25.556], [1.57, 7.797, 25.508], [8.575, 4.985, 25.562], [6.959, 4.494, 20.97], [2.871, 4.818, 20.832], [6.823, 9.091, 25.136], [1.482, 6.31, 21.868], [1.573, 6.426, 24.038], [6.824, 0.059, 23.742], [3.321, 7.837, 23.553], [6.597, 1.506, 15.654], [3.359, 6.687, 20.344], [4.085, 0.0, 17.977], [7.154, 1.539, 11.022], [2.264, 9.754, 17.301], [0.556, 7.104, 15.513], [1.139, 8.753, 16.154], [10.067, 7.654, 20.655], [1.361, 1.933, 17.675], [9.159, 1.789, 16.884], [3.931, 4.992, 15.886], [5.828, 5.201, 12.826], [5.766, 0.875, 18.9], [1.422, 9.546, 14.704], [2.432, 3.195, 17.15], [4.529, 6.522, 16.488], [6.178, 9.027, 20.388], [10.352, 2.461, 21.386], [3.058, 3.925, 19.083], [1.749, 5.609, 14.514], [4.22, 0.35, 15.672], [1.276, 1.109, 21.874], [6.364, 4.292, 18.922], [7.592, 4.059, 16.312], [8.432, 5.47, 19.805], [3.378, 1.325, 19.804], [9.545, 5.898, 17.49], [0.497, 9.877, 19.749], [5.28, 0.187, 14.294], [3.144, 7.471, 15.679], [8.025, 2.47, 15.741], [1.468, 4.94, 17.056]]}, "structure_after_r2SCAN": {"cell_angstrom": [10.5, 10.5, 31.0], "elements": "O Si Si Si O O O Si O O O Si Si O Si O Si Si Si O Si O O Si O O O Si Si O O O O O Si O O Si O O Si O O O O Si O O Si O O O O Si O Si O O O Si Si O O Si O O O O O O O O O O O O O O O Hf O O O Hf O O O Hf O O Hf O Hf O O O O Hf O O O Hf O O Hf O O Hf Hf Hf O O O Hf O Hf O O O O O Hf Hf Hf Hf O O O Hf Hf O O Hf O O O Hf Hf Hf O Hf O O O O Pa O O O Mo O O O O O O O Mo Mo O Mo O Pa O O O O O O O O Mo O Mo O", "tags": "0011110000011011100100011010011000111010011111001101010011111000110111101221211111121212122121112112222112212112212122121212211112221222112122211111111111111111111111111111111", "positions_angstrom": [[3.377, 3.662, 6.115], [4.443, 4.417, 7.099], [7.197, 6.586, 9.272], [0.162, 6.148, 17.955], [7.773, 6.986, 12.461], [1.205, 6.637, 12.634], [4.053, 10.207, 8.564], [3.452, 9.07, 7.561], [10.32, 10.194, 5.928], [0.429, 7.787, 7.212], [9.6, 4.135, 7.426], [3.723, 8.664, 12.148], [4.939, 10.036, 9.878], [0.727, 4.237, 5.471], [5.614, 1.864, 11.503], [4.227, 9.812, 13.189], [0.91, 7.88, 11.648], [1.226, 7.245, 8.56], [0.24, 4.218, 8.545], [3.182, 4.869, 13.355], [5.361, 7.169, 7.043], [0.87, 9.965, 8.383], [9.397, 2.346, 5.438], [8.43, 8.136, 11.533], [0.776, 1.302, 10.221], [4.699, 8.564, 6.657], [5.06, 3.259, 10.964], [9.644, 3.925, 5.84], [10.428, 0.563, 9.058], [2.153, 8.91, 11.886], [9.057, 0.07, 9.737], [4.219, 6.012, 6.976], [7.773, 5.666, 8.071], [6.551, 6.678, 6.051], [0.853, 2.788, 10.854], [5.538, 1.715, 13.115], [10.319, 3.708, 9.985], [0.819, 9.331, 6.883], [4.617, 0.786, 10.838], [2.749, 7.837, 8.398], [1.814, 3.294, 6.318], [8.248, 7.631, 9.962], [9.689, 9.652, 16.84], [1.872, 3.337, 15.459], [8.337, 4.415, 12.346], [4.247, 5.671, 12.453], [6.019, 4.172, 6.706], [0.948, 5.666, 8.656], [7.632, 0.108, 10.457], [6.489, 10.105, 9.423], [9.992, 1.498, 7.805], [9.936, 8.459, 11.992], [1.41, 1.772, 5.907], [3.807, 3.982, 10.22], [2.364, 9.515, 6.432], [7.235, 5.285, 6.561], [4.077, 7.246, 12.823], [2.384, 3.308, 10.681], [0.784, 7.676, 10.05], [9.55, 3.72, 13.177], [7.189, 5.526, 12.049], [4.112, 3.984, 8.624], [5.928, 7.349, 8.571], [10.37, 1.303, 6.224], [6.821, 5.563, 10.466], [0.154, 2.885, 12.315], [1.483, 3.366, 7.916], [7.639, 9.548, 11.687], [4.569, 8.738, 10.766], [10.335, 4.734, 14.132], [3.868, 5.471, 10.873], [8.346, 4.826, 5.445], [7.845, 0.261, 19.24], [2.781, 5.415, 23.754], [9.779, 0.164, 23.751], [8.51, 3.86, 21.536], [6.279, 7.942, 23.564], [4.205, 4.205, 21.109], [0.844, 7.638, 18.068], [1.15, 7.943, 20.181], [5.586, 6.524, 20.952], [1.24, 9.16, 21.816], [6.608, 7.498, 18.752], [9.78, 3.941, 25.14], [7.91, 6.326, 22.048], [8.028, 2.647, 25.511], [9.766, 2.215, 19.693], [1.03, 1.278, 24.034], [2.964, 9.293, 19.858], [4.529, 7.9, 25.519], [2.781, 3.94, 25.137], [7.807, 9.437, 21.665], [4.532, 1.277, 24.034], [3.675, 2.527, 17.444], [0.599, 3.905, 21.459], [8.471, 1.243, 21.833], [2.778, 2.689, 23.55], [4.474, 2.944, 19.435], [5.928, 6.671, 16.255], [1.034, 5.088, 25.571], [2.78, 0.162, 23.748], [8.03, 6.533, 24.051], [1.029, 2.647, 25.504], [0.378, 5.715, 19.542], [9.514, 0.506, 18.386], [8.03, 10.344, 25.568], [9.781, 5.417, 23.758], [7.293, 7.749, 20.679], [9.779, 9.197, 25.146], [7.197, 5.797, 17.908], [6.521, 9.761, 14.682], [4.53, 2.646, 25.506], [9.772, 2.692, 23.553], [4.519, 7.757, 19.572], [4.53, 5.086, 25.569], [9.664, 5.674, 21.252], [9.771, 7.944, 23.565], [8.027, 7.901, 25.526], [6.177, 2.584, 20.68], [6.279, 2.69, 23.551], [4.069, 6.225, 18.226], [8.029, 1.28, 24.036], [6.47, 0.509, 20.757], [4.532, 6.529, 24.047], [6.281, 3.939, 25.139], [8.748, 2.66, 14.173], [4.512, 0.702, 21.871], [4.349, 8.666, 17.667], [2.669, 0.218, 21.335], [2.78, 9.196, 25.143], [6.282, 5.416, 23.756], [1.031, 10.342, 25.565], [9.783, 9.76, 21.717], [4.529, 10.342, 25.566], [1.027, 7.901, 25.518], [8.032, 5.088, 25.572], [6.467, 4.622, 20.969], [2.362, 4.944, 20.834], [6.28, 9.195, 25.145], [0.973, 6.402, 21.882], [1.03, 6.53, 24.048], [6.281, 0.162, 23.751], [2.778, 7.94, 23.562], [6.344, 1.772, 15.547], [2.862, 6.807, 20.359], [3.596, 0.142, 17.969], [7.151, 1.559, 11.024], [1.854, 9.916, 17.167], [0.251, 7.234, 15.48], [0.66, 8.905, 16.094], [9.563, 7.775, 20.675], [0.938, 2.083, 17.667], [8.766, 1.948, 16.982], [3.57, 5.215, 15.931], [5.789, 5.257, 12.816], [5.244, 0.964, 18.958], [0.869, 9.726, 14.646], [2.011, 3.342, 17.186], [4.182, 6.759, 16.55], [5.669, 9.142, 20.463], [9.809, 2.563, 21.394], [2.593, 4.069, 19.068], [1.655, 5.749, 14.56], [4.156, 0.375, 15.732], [0.72, 1.204, 21.881], [5.917, 4.417, 18.924], [7.353, 4.282, 16.301], [7.986, 5.572, 19.809], [2.864, 1.458, 19.81], [9.123, 6.117, 17.512], [0.01, 9.986, 19.771], [5.247, 0.297, 14.358], [2.806, 7.604, 15.575], [7.794, 2.695, 15.743], [1.05, 5.098, 17.058]]}, "run_times": ["melt and quench of 2 cells with the learned potential PET-MAD, 64 runs (175 atoms): 2,319 to 5,600 s each on 4 vCPUs (AMD EPYC, Intel Xeon).", "r²SCAN relaxation, 127 runs (175 atoms): 278 to 2,631 s each on 16 vCPUs (AMD EPYC, Intel Xeon).", "HSE06 single point, 4 runs (175 atoms): 526 to 1,227 s each on 16 vCPUs (AMD EPYC, Intel Xeon)."]}